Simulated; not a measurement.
{"formula": "MgAl2Se4", "space_group": "R-3m", "property": "point defect", "of": {"defect": "Be on Al's site"}, "method": {"name": "HSE06 supercell at one k-point, with the atoms held where r²SCAN+rVV10 left them after a search in PBEsol, and corrected for its size", "program": "VASP 6.6.1, with our DFT code for the band gap and the permittivities, and pydefect 0.10.1 for the correction", "known_error": "Only two deep acceptors' levels were checked, which were 0.06 and 0.13 eV deeper than measured; it binds localised holes less deeply than our study in r²SCAN, by up to 2 eV in the widest gaps."}, "notes": ["Charges from +1 to −1 were calculated, in a supercell of 49 atoms whose images lie 10.3 Å apart. There, at one mean-value k-point, away from Γ, VASP relaxed eight defect structures with PBEsol, and then, with r²SCAN+rVV10, the best at each charge that the defect held. A relaxation stops, often at its first step in the second functional, once it is predicted to gain under 4 meV more in the first or 8 meV in the second, and that gain is counted. One that runs out of steps may have up to 50 meV left. The size correction (after Kumagai and Oba) uses a static permittivity of 6.4 to 9.0 by axis.", "Only the nearest neighbours are listed, so longer bonds may be left out.", "The remaining notes are on the crystal's structure and ground state.", "The gap in r²SCAN+rVV10 is typically 20 to 30% too narrow, by our tests."], "caution": "Some of these results are doubtful; see the notes after them.", "structure": {"cell": {"a": 3.875, "c": 38.693}, "sites": [["Mg", "3a", 0, 0, 0], ["Al", "6c", 0, 0, 0.2372], ["Se", "6c", 0, 0, 0.1234], ["Se", "6c", 0, 0, 0.2962]], "relaxed_in": "r²SCAN+rVV10", "starting_structure": "a calculated one from the Materials Project"}, "values": {"host_band_gap_eV": 2.08, "stable_charges": [0, -1], "further_charges_may_be_stable": true, "transition_levels": [{"charges": "0/-1", "above_valence_band_eV": null, "below_conduction_band_eV": null}]}, "ground_state": {"method": "r²SCAN+rVV10", "program": "our DFT code", "energy_above_hull_meV_per_atom": 23, "magnetic_order": "none"}, "notes_on_the_results": {"notes": ["VASP then ran HSE06 on three of the defect's structures and on the perfect cell, with the atoms held. Those are the states that were stable in r²SCAN or might become so, and the hybrid hasn't tested any other charge. The valence-band top is the perfect cell's highest level, moved by r²SCAN's step from its k-point to the true top, and the gap of 2.1 eV is HSE06's by our DFT code.", "As the Fermi level rises through the gap, the defect's charge goes from 0 to −1. (0/−1) isn't settled: at a charge of 0, the study in r²SCAN, with self-interaction taken out, traps its hole, and the hybrid binds it less than that study does, and by under 0.6 eV if at all, on a structure from that study. It isn't known whether the defect can turn positive.", "Counting from the valence-band top, the study from r²SCAN+rVV10's energies, in the same gap, has (0/−1) at 0.61 eV. That study's energy at a charge of 0 isn't plain r²SCAN's, whose self-interaction tends to spread a carrier. The trapped hole's energy is taken from its orbital, as calculated in the same structure without that carrier.", "At a charge of −1, it has 4 Se at 2.12 to 2.36 Å, where Al had 4 Se at 2.29 to 2.47 Å.", "With self-interaction taken out, the study in r²SCAN traps a hole 0.61 eV from the valence-band top, at a charge of 0. Methods can differ by half an eV or more on such a carrier, even on one structure.", "These further numbers aren't settled. A state at a charge of 0 isn't counted, since a carrier is bound less than in r²SCAN with its self-interaction taken out. If it is counted, then by HSE06's own states, at 0 and −1, (0/−1) lies 0.29 eV above the valence-band top.", "No starting structure put a second hole into the first one's distortion, so a state with two may lie lower than any here, which would deepen its level or add one.", "The remaining notes are on the crystal's structure and ground state.", "The crystal lies 23 meV per atom above another structure of this formula, one built by analogy with a form of ZnAl₂Se₄, in space group I-4."]}, "run_times": {"this_property": ["Our DFT code, r²SCAN single point, 2 runs (7 atoms): 10 s (256 k-points) and 11 s (64 k-points) on 4 vCPUs.", "Our DFT code, r²SCAN single point with band energies, 3 runs (7 atoms): from 6 s (128 k-points, bands at 4 k-points) to 9 s (64 k-points, bands at 59 k-points) on 4 vCPUs, summing to 23 s.", "Our DFT code, HSE06 single point with band energies (7 atoms, 64 k-points, bands at 2 k-points): 21 s on 16 vCPUs (AMD EPYC).", "Our DFT code, r²SCAN DFPT Γ-point phonons, permittivity and Born charges with their ground state (7 atoms, 98 k-points, 392-point k-mesh for the density and further k-points of its own for the field's response): 3.4 min on 4 vCPUs (Intel Xeon Platinum 8259CL).", "pydefect, finite-size charge corrections, 14 runs: 2 to 3 s each on 4 vCPUs, summing to 37 s.", "Its runs, timed or not, include those on the perfect crystal, and the semilocal search for the defect's structures."]}}